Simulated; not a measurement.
{"series": "Ions by the loss of CO from M(CO)4(NH3), in the gas", "what_changes": "the central atom, M", "about": "These values are gathered from the members' own records, and the series may have further members that aren't given here. A pair of members is compared in the methods that have both. The methods disagree on it if two put it in opposite orders, each by more than any stated margin, and it's otherwise too close to tell if one is within that margin. Signs are counted likewise. A percentage is null where the mean size is within the margin. Agreement between methods doesn't show that they're right.", "quantities": [{"quantity": "the threshold at 0 K of dissociative ionisation, in eV", "methods_and_checks": ["A threshold is the least energy that an electron has to bring for the parts at rest, with no barrier or resonance calculated, and a negative one means that the step gives out energy. Single points in PySCF, in a triple-zeta basis with diffuse functions (quadruple zeta for CCSD(T)), on ωB97X-D3(BJ) structures, with a shared spin–orbit shift and, unless the value is vertical, zero-point energy. A member may never have been made. Each ion has the lowest form that any start reached. Other isomers weren't searched for, and may lie lower. The check that follows covers only the members that are marked as within it. On 16 measured thresholds of dissociative ionisation (of halomethanes, three hydrides and three carbonyls), ωB97M-V is off by a mean of 0.25 eV (2.1%), which passes the limit of 3% that was set beforehand, as do its trends."], "members": [{"member": "e⁻ + Cr(CO)4(NH3) → Cr(CO)3(NH3)⁺ + CO + 2 e⁻", "note": "The methods disagree on the spin of Cr(CO)3(NH3)⁺: the quartet is lower in r²SCAN-D4, by up to 0.02 eV. The relaxed Cr(CO)3(NH3)⁺ is taken as the sextet in every method. ωB97M-V lies 0.76 eV outside the other functionals' range for this value, so the main value is unsure. In smaller compounds of transition metals where it did so, CCSD(T) usually lay towards the others.", "ωB97M-V": 6.9, "PBE0-D3(BJ)": 7.66, "r²SCAN-D4": 8.53, "B2GP-PLYP-D3(BJ)": 8.9}, {"member": "e⁻ + Mo(CO)4(NH3) → Mo(CO)3(NH3)⁺ + CO + 2 e⁻", "note": "ωB97M-V lies 0.56 eV outside the other functionals' range for this value, so the main value is unsure. In smaller compounds of transition metals where it did so, CCSD(T) usually lay towards the others.", "ωB97M-V": 8.34, "PBE0-D3(BJ)": 8.9, "r²SCAN-D4": 9.1, "B2GP-PLYP-D3(BJ)": 9.05}, {"member": "e⁻ + W(CO)4(NH3) → W(CO)3(NH3)⁺ + CO + 2 e⁻", "note": "ωB97M-V lies 0.56 eV outside the other functionals' range for this value, so the main value is unsure. In smaller compounds of transition metals where it did so, CCSD(T) usually lay towards the others.", "ωB97M-V": 8.66, "PBE0-D3(BJ)": 9.22, "r²SCAN-D4": 9.41, "B2GP-PLYP-D3(BJ)": 9.29}, {"member": "e⁻ + Fe(CO)4(NH3) → Fe(CO)3(NH3)⁺ + CO + 2 e⁻", "note": "The methods disagree on the spin of Fe(CO)3(NH3)⁺: the doublet is lower in r²SCAN-D4 and B2GP-PLYP-D3(BJ), by up to 0.24 eV. The relaxed Fe(CO)3(NH3)⁺ is taken as the quartet in every method. ωB97M-V lies 0.58 eV outside the other functionals' range for this value, so the main value is unsure. In smaller compounds of transition metals where it did so, CCSD(T) usually lay towards the others. Its own record has more doubts.", "ωB97M-V": 7.01, "PBE0-D3(BJ)": 7.59, "r²SCAN-D4": 8.64, "B2GP-PLYP-D3(BJ)": 9.39}, {"member": "e⁻ + Ru(CO)4(NH3) → Ru(CO)3(NH3)⁺ + CO + 2 e⁻", "note": "ωB97M-V lies 0.44 eV outside the other functionals' range for this value, so the main value is unsure. In smaller compounds of transition metals where it did so, CCSD(T) usually lay towards the others.", "ωB97M-V": 7.58, "PBE0-D3(BJ)": 8.02, "r²SCAN-D4": 8.33, "B2GP-PLYP-D3(BJ)": 8.32}], "agreement": {"margin": 0.05, "all methods": {"on_each_member's_sign": {"agree": 5, "disagree": 0}, "on_each_pair's_order": {"agree": 5, "disagree": 5}}, "PBE0-D3(BJ) against ωB97M-V": {"on_each_member's_sign": {"agree": 5, "disagree": 0}, "on_each_pair's_order": {"agree": 9, "disagree": 1}, "mean_difference": 0.58, "mean_absolute_difference_as_percent_of_the_mean_size": 7.5, "mean_absolute_difference_in_changes_between_members_as_percent_of_their_mean_size": 13.6}, "r²SCAN-D4 against ωB97M-V": {"on_each_member's_sign": {"agree": 5, "disagree": 0}, "on_each_pair's_order": {"agree": 8, "disagree": 2}, "mean_difference": 1.1, "mean_absolute_difference_as_percent_of_the_mean_size": 14.3, "mean_absolute_difference_in_changes_between_members_as_percent_of_their_mean_size": 54.4}, "B2GP-PLYP-D3(BJ) against ωB97M-V": {"on_each_member's_sign": {"agree": 5, "disagree": 0}, "on_each_pair's_order": {"agree": 6, "disagree": 4}, "mean_difference": 1.29, "mean_absolute_difference_as_percent_of_the_mean_size": 16.8, "mean_absolute_difference_in_changes_between_members_as_percent_of_their_mean_size": 98.8}}}, {"quantity": "the threshold at 0 K of dissociative attachment, with the electron on what remains, in eV", "methods_and_checks": ["A threshold is the least energy that an electron has to bring for the parts at rest, with no barrier or resonance calculated, and a negative one means that the step gives out energy. Single points in PySCF, in a triple-zeta basis with diffuse functions (quadruple zeta for CCSD(T)), on ωB97X-D3(BJ) structures, with a shared spin–orbit shift and, unless the value is vertical, zero-point energy. A member may never have been made. Each ion has the lowest form that any start reached. Other isomers weren't searched for, and may lie lower. Thresholds of attachment aren't checked against measurements."], "members": [{"member": "e⁻ + Cr(CO)4(NH3) → Cr(CO)3(NH3)⁻ + CO", "note": "The double hybrid lies 1.37 eV outside the other functionals' range for this value. Either side may be wrong, as where one determinant describes a species badly. In the reference determinant of B2GP-PLYP-D3(BJ), Cr(CO)3(NH3)⁻ is a mixture of spins (⟨S²⟩ is 1.63, against 0.75 for a pure doublet), which makes B2GP-PLYP-D3(BJ) less sure.", "ωB97M-V": 0.93, "PBE0-D3(BJ)": 0.88, "r²SCAN-D4": 0.86, "B2GP-PLYP-D3(BJ)": 2.3}, {"member": "e⁻ + Mo(CO)4(NH3) → Mo(CO)3(NH3)⁻ + CO", "ωB97M-V": 0.84, "PBE0-D3(BJ)": 0.83, "r²SCAN-D4": 0.84, "B2GP-PLYP-D3(BJ)": 0.78}, {"member": "e⁻ + W(CO)4(NH3) → W(CO)3(NH3)⁻ + CO", "ωB97M-V": 0.86, "PBE0-D3(BJ)": 0.91, "r²SCAN-D4": 0.94, "B2GP-PLYP-D3(BJ)": 0.86}, {"member": "e⁻ + Fe(CO)4(NH3) → Fe(CO)3(NH3)⁻ + CO", "note": "The double hybrid lies 2.25 eV outside the other functionals' range for this value. Either side may be wrong, as where one determinant describes a species badly. In ωB97M-V, Fe(CO)3(NH3)⁻ is a mixture of spins (⟨S²⟩ is 0.91, against 0.75 for a pure doublet), and no energy is corrected for that.", "ωB97M-V": 0.49, "PBE0-D3(BJ)": 0.48, "r²SCAN-D4": 0.47, "B2GP-PLYP-D3(BJ)": 2.75}, {"member": "e⁻ + Ru(CO)4(NH3) → Ru(CO)3(NH3)⁻ + CO", "ωB97M-V": 0.59, "PBE0-D3(BJ)": 0.61, "r²SCAN-D4": 0.54, "B2GP-PLYP-D3(BJ)": 0.41}], "agreement": {"margin": 0.05, "all methods": {"on_each_member's_sign": {"agree": 5, "disagree": 0}, "on_each_pair's_order": {"agree": 3, "disagree": 5, "too_close_to_tell": 2}}, "PBE0-D3(BJ) against ωB97M-V": {"on_each_member's_sign": {"agree": 5, "disagree": 0}, "on_each_pair's_order": {"agree": 7, "disagree": 0, "too_close_to_tell": 3}, "mean_difference": 0.0, "mean_absolute_difference_as_percent_of_the_mean_size": 3.8, "mean_absolute_difference_in_changes_between_members_as_percent_of_their_mean_size": 20.0}, "r²SCAN-D4 against ωB97M-V": {"on_each_member's_sign": {"agree": 5, "disagree": 0}, "on_each_pair's_order": {"agree": 7, "disagree": 1, "too_close_to_tell": 2}, "mean_difference": -0.012, "mean_absolute_difference_as_percent_of_the_mean_size": 5.9, "mean_absolute_difference_in_changes_between_members_as_percent_of_their_mean_size": 30.4}, "B2GP-PLYP-D3(BJ) against ωB97M-V": {"on_each_member's_sign": {"agree": 5, "disagree": 0}, "on_each_pair's_order": {"agree": 5, "disagree": 4, "too_close_to_tell": 1}, "mean_difference": 0.678, "mean_absolute_difference_as_percent_of_the_mean_size": 104.3, "mean_absolute_difference_in_changes_between_members_as_percent_of_their_mean_size": 548.7}}}]}